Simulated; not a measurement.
{"material": "amorphous Si₈₁H₇N₇C₅ at 2.258 g/cm³", "nominal_atomic_percent": {"C": 5.0, "H": 7.0, "N": 7.0, "Si": 81.0}, "how_its_cells_were_made": "Learned potentials (NEPs) cooled 6 melts of about 105 atoms (starting temperature 2300 to 2800 K) at 5.2 to 24 K/ps, at the stated density. Of several coolings of each, the amorphous one of lowest energy was annealed by the learned potential PET-MAD. The amorphous ones were 3 from NEP89 and 3 from the NEP fitted to PBEsol. VASP, in r²SCAN+rVV10 without spin, then relaxed each glass's atoms at 0 K. Springs hindered gas molecules from forming while it was hot. The density is an input. So fast a quench leaves far more dangling bonds than a real film has, and the composition may really crystallise or unmix.", "cell": "Number 6 of 6. One cell's values scatter about the glass's.", "atoms_in_the_cell": {"C": 5, "H": 7, "N": 7, "Si": 84}, "structure": {"method": "A learned potential's quench, last relaxed in r²SCAN+rVV10 by our DFT code.", "cubic_cell_side_angstrom": 12.29, "positions_angstrom": {"C": [[6.15, 8.93, 6.24], [6.85, 1.6, 10.75], [8.53, 11.55, 0.06], [6.97, 7.83, 6.28], [6.14, 11.16, 10.25]], "H": [[1.87, 7.15, 5.21], [9.54, 2.3, 2.05], [5.01, 3.59, 7.29], [5.41, 6.71, 8.87], [9.42, 10.94, 0.26], [9.12, 8.17, 12.01], [5.83, 10.42, 9.5]], "N": [[10.83, 0.14, 2.25], [5.85, 4.49, 0.92], [6.16, 1.94, 11.82], [4.75, 1.93, 1.54], [3.7, 10.06, 7.47], [7.25, 2.63, 2.54], [9.02, 0.66, 12.24]], "Si": [[8.78, 8.09, 6.89], [2.66, 10.46, 10.63], [12.02, 5.26, 2.89], [10.57, 7.42, 5.59], [7.16, 2.1, 6.08], [3.95, 6.74, 2.7], [11.33, 5.23, 5.14], [0.04, 11.34, 6.59], [11.09, 3.65, 8.46], [5.5, 9.65, 0.75], [11.53, 4.0, 10.71], [0.1, 8.96, 5.97], [3.66, 11.83, 7.26], [4.39, 1.83, 3.28], [1.92, 0.37, 5.82], [3.33, 3.66, 4.29], [1.57, 8.98, 12.09], [0.94, 8.02, 8.15], [6.98, 10.68, 6.04], [1.69, 12.19, 1.91], [8.48, 3.87, 2.85], [6.19, 2.83, 1.18], [2.72, 4.28, 9.56], [0.08, 9.37, 3.37], [9.4, 11.33, 8.94], [4.59, 7.45, 9.9], [10.93, 8.66, 1.52], [7.82, 4.36, 6.59], [2.39, 4.14, 2.2], [7.39, 10.77, 1.57], [7.93, 10.73, 10.72], [4.44, 1.32, 12.21], [12.25, 0.87, 3.19], [3.73, 1.01, 9.09], [4.19, 5.06, 0.94], [2.12, 2.74, 6.14], [8.91, 5.03, 0.75], [9.18, 3.99, 10.94], [9.05, 9.56, 2.6], [6.61, 6.12, 5.54], [7.57, 6.08, 3.36], [3.75, 3.01, 7.87], [10.15, 1.25, 1.14], [11.64, 11.98, 8.79], [1.2, 0.88, 12.1], [2.67, 2.13, 10.82], [3.04, 9.1, 8.82], [4.71, 11.25, 11.54], [1.85, 9.86, 1.92], [0.4, 4.25, 6.77], [11.64, 9.54, 11.57], [8.17, 8.37, 10.87], [10.61, 11.08, 3.33], [3.06, 0.03, 3.79], [4.02, 9.08, 2.42], [4.5, 10.53, 4.14], [10.37, 11.87, 5.49], [6.68, 11.51, 3.8], [5.98, 0.55, 9.4], [1.68, 6.69, 12.23], [9.09, 10.41, 6.84], [6.81, 5.98, 1.05], [4.29, 9.11, 6.1], [11.44, 7.93, 9.82], [9.45, 1.6, 6.22], [4.44, 5.68, 4.75], [6.6, 1.62, 3.87], [3.49, 5.79, 11.11], [9.43, 7.53, 3.53], [1.68, 6.39, 2.27], [8.75, 1.7, 10.82], [1.75, 5.83, 7.88], [6.1, 7.77, 11.75], [11.86, 2.48, 0.14], [10.78, 6.33, 1.16], [0.51, 11.44, 10.75], [5.98, 0.28, 7.04], [11.91, 6.17, 11.35], [9.26, 7.27, 9.04], [10.04, 1.46, 8.6], [9.05, 4.88, 8.68], [9.53, 3.7, 5.04], [3.05, 6.94, 6.11], [0.33, 3.06, 2.22]]}}, "density": {"method": "It's an input.", "g_per_cm3": 2.26}, "pressure": {"method": "The static pressure at that density, in r²SCAN+rVV10 by our DFT code.", "known_error": "It was within 1.5 GPa of VASP's in 19 films. It depends on the quench, and isn't a prediction of a deposited film's stress.", "gpa": -1.0}, "thermal_conductivity": {"method": "Calculated by the harmonic theory of Allen and Feldman, in r²SCAN+rVV10 without spin, by our plane-wave PAW DFT code. That relaxed the cell's atoms again at its volume, to 0.003 eV/Å, and found its force constants by perturbation theory, at 500 eV and the k-point (¼, ¼, ¼). They were interpolated to 4×4×4 wavevectors. The long-ranged forces of the Born charges are left out in this cell, where the filled and empty levels at that k-point, which may be a defect's, lie within 0.5 eV, and the levels there are smeared by 0.05 eV. A mode's diffusivity sums its couplings to the others by the heat flux, and we gave that sum's delta function a Gaussian's standard deviation of 1.2 meV, which is four spacings of the lower half of the modes. The modes have Bose–Einstein statistics, and the structure is frozen at every temperature. Anharmonicity, the long free paths of sound waves, any electrons' heat and a film's interfaces are left out.", "known_error": "It failed its check, and can read far too low. For 17 films of silicon nitride, silicon and carbon at room temperature, it gave a median 0.7 of the measured value, and 0.4 to 1.0 for eight in ten. It told them apart no better than one constant does. Hydrogenated silicon came out at a third of the measured value, and a bulk diamond-like carbon at under a tenth. Three carbon films read 0.8 to 1.5 at room temperature, and 0.4 to 0.9 at 100 K.", "cautions": ["Some of these results are doubtful; see the notes after them."], "at_300_k_w_per_m_k": 0.711, "along_x_y_and_z_at_300_k_w_per_m_k": [0.607, 0.789, 0.737], "by_temperature_w_per_m_k": {"100 K": 0.42, "150 K": 0.556, "200 K": 0.635, "250 K": 0.682, "300 K": 0.711, "400 K": 0.744, "500 K": 0.76, "600 K": 0.769}, "notes_on_the_results": {"cautions": ["In this cell, halving or doubling the Gaussian changes the value at 100 K by 14%."]}}, "run_times": ["r²SCAN+rVV10 relaxation, perturbation theory and Allen–Feldman sums in our DFT code (103 atoms): 771 s on 16 vCPUs (AMD EPYC)."]}